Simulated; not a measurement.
{"formula": "Sc2IrPdGa4", "space_group": "Amm2", "property": "optical response and colour of a metal", "method": {"name": "r²SCAN", "program": "dft", "known_error": "In our tests on 21 metals, its reflectance near 633 nm missed the measured one by 4 percentage points in the median, but by 19 to 28 in copper, TiN and AuAl₂, and in an earlier test by 38 in VN."}, "notes": ["The spectrum is that of independent particles, without local fields or spin–orbit coupling. The free electrons' damping isn't calculated, but taken as 0.1 eV. The transitions between bands are smeared by 0.1 eV, and their lifetimes, which would smooth peaks and dips, are left out.", "A reflectance is a flat surface's at normal incidence, and the colour is that of its mirror reflection in daylight. They and ε are means over polarisations. The film is free-standing and has that mean ε, and the sunlight is AM1.5G. The sphere is far smaller than the wavelength, and a value for a range is a mean over photon energy.", "The lowest plasmon is taken as the first energy at which ε₁ rises through zero with an ε₂ under 2, or under 5 if that zero is sharp. The strongest peak of energy loss can lie far higher. Over 8 eV ε₁ often grazes zero, so the plasmon can be many eV wide, and another zero could have counted. Its energy hasn't been tested against measurement."], "structure": {"cell": {"a": 6.507, "b": 4.216, "c": 9.749}, "sites": [["Sc", "2a", 0, 0, 0], ["Sc", "2b", 0.5, 0, 0.167], ["Ir", "2a", 0, 0, 0.2872], ["Pd", "2b", 0.5, 0, 0.8803], ["Ga", "4c", 0.1999, 0, 0.7129], ["Ga", "4c", 0.3004, 0, 0.4534]], "relaxed_in": "r²SCAN", "starting_structure": "a calculated one from the Open Quantum Materials Database"}, "values": {"unscreened_plasma_energy_of_free_electrons_eV": 4.36, "least_unscreened_plasma_energy_over_polarisations_eV": 3.74, "polarisation_of_plasmon_and_onset": "along b", "lowest_plasmon_eV": 14.61, "interband_onset_eV": null, "reflectance_percent": {"450 nm": 47, "550 nm": 47, "633 nm": 54, "650 nm": 55}, "permittivity_at_633_nm": {"ε1": -2.3, "ε2": 17}, "interband_ε2": {"0.5 eV": 59, "0.75 eV": 27, "1 eV": 23, "1.25 eV": 23, "1.5 eV": 25, "2 eV": 16, "3 eV": 13, "5 eV": 9.1}, "plasmonic_quality_−ε1/ε2_at_633_nm": 0.14, "colour_CIELAB": {"L*": 75, "a*": 5, "b*": 1, "C*": 6}, "sunlight_absorbed_by_an_opaque_piece_percent": 43, "daylight_through_a_10_nm_film_percent": 30, "width_of_hyperbolic_range_eV": 0.0, "absorption_of_a_small_sphere_in_water_um2_per_um3": {"400 to 700 nm": 16, "700 to 1350 nm": 5.9}, "mean_interband_ε2_from_800_to_2500_nm": 28}, "ground_state": {"method": "r²SCAN", "program": "dft", "energy_above_hull_meV_per_atom": 11, "magnetic_order": "none"}, "notes_on_the_results": {"notes": ["The free electrons' plasma energy is 4.36 eV (3.7 along a, 5.1 along b and 4.2 along c). The plasmon is given for light polarised along b, where the crystal conducts best. That polarisation's ε₁ first rises through zero at 2.32 eV, but with an ε₂ of 9.1 that is too damped to count as a plasmon. The lowest zero that is sharp, or has little loss, is the plasmon at 14.61 eV.", "For light polarised along b, the ε₂ of the transitions between bands is already over 1 at 0.3 eV, the lowest energy that is looked at, so no onset is given. A clear window, in which it stays under 1 just above the plasmon, is looked for only where the plasmon lies under 5 eV.", "At 633 nm, by axis, ε is −2.8 + 21i along a, −6.0 + 14i along b and 2.0 + 14i along c. Depending on the polarisation, it reflects 57% along a, 58% along b and 46% along c, a contrast of 12 points.", "The absorption of a small sphere of it in water has no strong, clear peak between 0.5 and 5 eV, but rises to 56 μm² per μm³ by 5 eV. The sphere's plasmon needs ε₁ near −3.5 and a small ε₂.", "From 2.59 eV to 4.91 eV, ε₁ is negative for one polarisation and positive for another, and that is the widest of several such stretches. But to count as hyperbolic it has to be larger in size than ε₂ in both, and no such range is 0.05 eV wide. Within that stretch it comes nearest at 3.76 eV, where ε is −1.9 + 11i along a, 3.7 + 14i along b and −0.06 + 9.9i along c."]}, "run_times": {"this_property": ["r²SCAN single point with independent-particle optics (8 atoms, 480 k-points, 240-point k-mesh for the optics, 117 bands, k·p interpolation between the k-points): 2.1 min on 4 vCPUs (AMD EPYC)."]}}